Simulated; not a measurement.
{"formula": "Cs2CoPu3O12", "space_group": "P-1", "property": "magnetic ground state among collinear orders", "method": {"name": "r²SCAN+U (U = 2.3 eV on Co and 1 eV on Pu)", "program": "dft", "known_error": "On oxides and halides with a U in our tests, it told rightly whether a magnet has a net moment or is an antiferromagnet in 158 of 184, missed measured ordered moments by 0.3 μB on average, and gave an order to 10 of 11 that really have none."}, "notes": ["The moments are spins alone, and a site's is that within a sphere whose radius is about 0.4 of its atom's shortest bond.", "A label such as Pu3 counts that element's sites, in the structure's order.", "The values with spin–orbit coupling rest on a further run, with no atom moved and the spins started along c. All the others leave it out. A small change in an actinide's spin doesn't show that the coupling matters little.", "The moments on plutonium are the spins alone, without the orbital moment, which opposes the spin and is usually as large or larger. The real moments on plutonium, and their order, may be quite different, or they may vanish.", "In our tests on oxides, the gap in r²SCAN with a U missed measured ones by 0.5 eV on average, and was about as often too wide as too narrow.", "With spin–orbit coupling a gap in r²SCAN+U is usually too narrow, so it needn't be nearer the real one than the gap without.", "With a U, an order of the d orbitals can distort a crystal far more than it really does."], "caution": "Some of these results are doubtful; see the notes after them.", "values": {"magnetic_order": "ferromagnetic", "kind_of_order_is_decided_in_this_method": true, "net_moment_μB_per_formula_unit": 9.0, "magnetisation_T": 0.33, "site_moments_μB": {"Co": 2.84, "Pu3": 2.01, "Pu2": 1.85, "Pu1": 1.26, "O1": -0.04, "O4": 0.11, "O3": -0.08, "O6": -0.1, "O2": -0.12, "O5": -0.09}, "with_spin_orbit": {"sizes_of_spin_moments_μB": {"Co": 2.84, "Pu": {"from": 1.18, "to": 1.84}}, "net_spin_moment_μB_per_formula_unit": 8.69}, "without_it_on_the_same_k_points": {"sizes_of_spin_moments_μB": {"Co": 2.84, "Pu": {"from": 1.26, "to": 2.01}}, "net_spin_moment_μB_per_formula_unit": 9.0}, "list_of_orders": [{"order": "parallel spins", "energy_meV_per_magnetic_atom": 0}, {"order": "spins opposed in half of the Co–Pu3 pairs at 3.68 Å, none of the Co–Pu2 pairs at 3.70 Å and none of the Co–Pu1 pairs at 3.73 Å", "energy_meV_per_magnetic_atom": 6.8}, {"order": "spins opposed in all of the Co–Pu3 pairs at 3.68 Å, none of the Co–Pu2 pairs at 3.70 Å and none of the Co–Pu1 pairs at 3.73 Å", "energy_meV_per_magnetic_atom": 9.6}, {"order": "Co opposed to Pu (spins opposed in all of the Co–Pu3 pairs at 3.68 Å, all of the Co–Pu2 pairs at 3.70 Å and all of the Co–Pu1 pairs at 3.73 Å)", "energy_meV_per_magnetic_atom": 36}]}, "structure": {"cell": {"a": 7.366, "b": 7.394, "c": 7.463, "alpha": 64.26, "beta": 63.97, "gamma": 64.15}, "sites": [["Cs", "2i", 0.3715, 0.3617, 0.3818], ["Co", "1a", 0, 0, 0], ["Pu", "1b", 0, 0, 0.5], ["Pu", "1c", 0, 0.5, 0], ["Pu", "1d", 0.5, 0, 0], ["O", "2i", 0.0413, 0.0722, 0.6884], ["O", "2i", 0.0672, 0.6715, 0.688], ["O", "2i", 0.0736, 0.6778, 0.0514], ["O", "2i", 0.2818, 0.9618, 0.9301], ["O", "2i", 0.3037, 0.9523, 0.3411], ["O", "2i", 0.357, 0.2943, 0.9369]], "relaxed_in": "r²SCAN+U (U = 2.3 eV on Co and 1 eV on Pu)", "starting_structure": "a calculated one from the Alexandria database"}, "ground_state": {"method": "r²SCAN+U", "program": "dft", "energy_above_hull_meV_per_atom": 85}, "notes_on_the_results": {"notes": ["By their coarse meshes of k-points, the list's energies can be several meV off.", "The crystal's relaxation began in space group R-3m with 18 atoms in the primitive cell, and didn't keep that symmetry.", "The pairs that O bridges at over 140° are Co–O–Pu at 3.68 Å (144°) and 3.73 Å (143°).", "This is the lowest state found from 33 collinear starts. The list's distances and energies, per Co or Pu atom, are from rougher runs with fewer k-points, on one structure close to the final one. With the two compared states relaxed and with the full k-points, the best other state lies 5.9 meV per Co or Pu atom higher. The list leaves out further states.", "The electrons with a U may settle in several states, and this is the lowest that a search found in this cell. The orbitals with a U have less symmetry than the starting structure, and the atoms were free to follow.", "In r²SCAN+U, a start with all its Co switched from high to low spin relaxes to about 188 meV per switched Co above the ground state. Any remaining spins were started parallel, so that figure includes whatever that costs against their best order. Another of its starts ends closer, 172 meV per switched Co above the ground state, with all of its Co at low spin. The balance between spin states depends strongly on the U, so the real crystal may be in another.", "Its competing phases had fewer starts in their searches, so one with Co may have a lower state too, which would raise the energy above the hull."]}}